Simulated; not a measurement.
{"formula": "CaYAuTe3", "space_group": "P2_1/m", "property": "surface energy and band edges", "of": {"face": "(1 0 -1)", "termination": "Ca, with Te at 1.01 Å beneath it as cut"}, "method": {"name": "r²SCAN+rVV10 on a slab, with HSE06 for the band edges that are marked so", "program": "dft", "known_error": "In our tests on ten faces, ionisation energies were on average 0.4 eV off in HSE06 and 0.8 in r²SCAN, and up to 1.1 and 1.7 too low (MgO), and seven faces' affinities 0.3 and 0.4 eV off on average, and up to 0.9 and 1.2; the surface energy is untested."}, "notes": ["The cut breaks 8.1 Ca–Te (3.22 Å) bonds per nm², for the two new faces together.", "The slab is bare and stoichiometric. A learned potential (PET-OMat) chose its cut and starting positions, from which r²SCAN+rVV10 relaxed it, with its middle held. A reconstruction may have been missed.", "The values leave out spin–orbit coupling.", "The remaining notes are on the crystal's structure and ground state.", "Without spin–orbit coupling, a narrow gap in r²SCAN+rVV10 of a compound of Sb, Te, Hg or Tl can be too wide as well as too narrow."], "structure": {"cell": {"a": 8.352, "b": 4.255, "c": 10.148, "beta": 103.1}, "sites": [["Ca", "2e", 0.209, 0.25, 0.2808], ["Y", "2e", 0.6814, 0.25, 0.1737], ["Au", "2e", 0.0927, 0.25, 0.586], ["Te", "2e", 0.0659, 0.25, 0.8524], ["Te", "2e", 0.5881, 0.25, 0.8557], ["Te", "2e", 0.7128, 0.25, 0.4776]], "relaxed_in": "r²SCAN+rVV10", "starting_structure": "a calculated one from the Open Quantum Materials Database", "slab": {"atoms": 36, "thickness_A": 21.4, "surface_cell": {"a": 4.25, "b": 11.59, "gamma": 90.0}}}, "values": {"surface_energy_J_per_m2": 0.48, "ionisation_energy_eV": 3.87, "electron_affinity_eV": 3.45, "ionisation_energy_hse06_eV": 4.04, "electron_affinity_hse06_eV": 3.27, "gap_at_face_eV": 0.43, "tensile_surface_stress_averaged_over_directions_N_per_m": -0.5, "outer_atoms_move_out_from_slab_middle_A": {"Ca": -0.67}}, "ground_state": {"method": "r²SCAN+rVV10", "program": "dft", "energy_above_hull_meV_per_atom": 32, "magnetic_order": "none"}, "run_times": {"this_property": ["The learned potential PET-OMat, first guess at the structure, which DFT may not use (12 atoms): 8 s on 4 vCPUs (AMD EPYC).", "The learned potential PET-OMat, screening and relaxations of candidate slabs, 3 runs (at most 128 atoms): from 48 s (1 face) to 5.2 min (13 faces) on 16 vCPUs, summing to 7.6 min.", "r²SCAN+rVV10 relaxation in a fixed cell, 6 runs (cell with vacuum): from 55 s (36 atoms, 18 k-points, 4 steps) to 3.7 min (72 atoms, 6 k-points, 7 steps) on 16 vCPUs (Intel Xeon), summing to 10 min.", "r²SCAN+rVV10 single point, 10 runs: from 10 s (12 atoms, 105 k-points) to 3.7 min (72 atoms, 12 k-points, cell with vacuum) on 16 vCPUs (Intel Xeon), summing to 9.0 min.", "r²SCAN+rVV10 single point, 2 runs (24 atoms, 8 k-points, cell with vacuum): 29 to 51 s each on 4 vCPUs (Intel Xeon).", "r²SCAN+rVV10 single point with band energies, 3 runs (cell with vacuum): from 1.7 min (36 atoms, 21 k-points, bands at 21 k-points) to 6.7 min (72 atoms, 12 k-points, bands at 17 k-points) on 16 vCPUs (Intel Xeon), summing to 10 min.", "r²SCAN+rVV10 single point with band energies, 2 runs (12 atoms, bands at 1 k-point): 12 s (48 k-points) and 14 s (70 k-points) on 4 vCPUs (Intel Xeon).", "HSE06 single point with band energies (12 atoms, 48 k-points, bands at 1 k-point): 43 s on 16 vCPUs (Intel Xeon).", "HSE06 single point, 3 runs (cell with vacuum): from 78 s (24 atoms, 8 k-points) to 4.7 min (48 atoms, 4 k-points) on 16 vCPUs (Intel Xeon), summing to 8.6 min.", "Together these used 12 vCPU-hours.", "These runs were for 3 cuts of its faces together."]}}